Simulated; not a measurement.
{"material": "amorphous As₄₅Ge₁₅Se₄₀", "family": "infrared chalcogenide glasses", "design": {"base": "As", "second": "Ge", "second_percent": 15, "third": "Se", "third_percent": 40, "fourth": null, "fourth_percent": 0}, "nominal_atomic_percent": {"As": 45.0, "Ge": 15.0, "Se": 40.0}, "method": "One cell of this glass, which learned potentials quenched from the melt and DFT then relaxed. One cell's values scatter about the glass's. The melts were cooled under a load, which was chosen to bring six trial glasses near their measured densities. So fast a quench leaves more disorder than a real glass has, and the composition may really crystallise or unmix. VASP then calculated the cells in r²SCAN+rVV10 at one k-point, without spin. A cell counts as relaxed if no force is over 0.15 eV/Å. A learned potential proposes how the ions follow a strain or a field, and directions in which it slides are pinned. That can leave one cell's modulus a fifth too high. The moduli are Voigt's averages, an upper bound. Neighbours are counted within 0.4 Å of the sum of their covalent radii but not across four-membered rings, and their means are over the atoms. The mean bond length averages each kind of bond's median. The formation energy is from the elements' crystals and molecules, whose runs had their own cutoff and k-meshes, with no correction. The electrons' responses are plain r²SCAN's. The spectrum is of independent electrons on a finer mesh, with the empty bands raised by HSE06's shift. Tauc's line is fitted where α is 100,000 to 400,000 per cm. The index is at 1550 nm, from that spectrum alone. The index leaves out the defects' absorption, below the Tauc gap or under 0.25 eV in r²SCAN. A nearly gapless cell's index can be a fifth from the others'.", "check_against_measurements": {"summary": "Against measurements on chalcogenide films and glasses, this method's mean error, and its root-mean-square error in a change, were: density 3% low and 4% (32 cases, and 1 with no value); Young's modulus 14% low and 20% (32 cases); index 7% high and 11% (18 cases); dielectric constant κ 4% high and 24% (8 cases, and 2 with no value); Tauc gap 22% low and 29% (27 cases). Over amorphous materials of all sorts, they were 1% high and 2% for 50 bond lengths, and 1% high and 13% for 53 coordination numbers. Between like materials the Tauc gap did no better than predicting no change. There were too few cases to judge dielectric constant κ. No formation energy or thermal conductivity was compared.", "properties": {"density": {"bar": "met", "least_change_taken_as_resolved": "10%"}, "Young's modulus": {"bar": "missed, with an error in a change of 20%, against a bar of 13% and 44% for predicting no change", "least_change_taken_as_resolved": "22%"}, "refractive index": {"bar": "missed, with an error in a change of 11%, against a bar of 3.5% and 22% for predicting no change", "least_change_taken_as_resolved": "13%"}, "mean bond length": {"bar": "missed, with an error in a change of 2.7% among films, against a bar of 2% and 22% for predicting no change", "least_change_taken_as_resolved": "4%"}, "mean coordination number": {"bar": "missed, with an error in a change of 13% (15% among films), against a bar of 10% and 69% for predicting no change", "least_change_taken_as_resolved": "17%"}}, "failed": {"Tauc gap, between like materials": "an error in a change of 29%, against a bar of 9% and 24% for predicting no change"}}, "atoms_in_the_cell": {"As": 44, "Ge": 15, "Se": 39}, "density_g_per_cm3": 4.348, "youngs_modulus_gpa": 19.545, "mean_coordination": 2.776, "mean_bond_length_angstrom": 2.439, "formation_energy_ev_per_atom": -0.045, "bulk_modulus_gpa": 15.451, "shear_modulus_gpa": 7.581, "failures": [], "structure_from_the_learned_potential": {"cubic_cell_side_angstrom": 14.03, "positions_angstrom": {"As": [[11.304, 5.431, 2.032], [8.28, 12.848, 7.833], [6.423, 2.692, 1.007], [1.119, 9.745, 13.977], [4.363, 6.776, 9.9], [8.815, 3.159, 0.443], [8.451, 6.318, 3.997], [3.648, 4.703, 0.982], [3.223, 3.044, 8.395], [4.497, 1.008, 9.105], [7.605, 5.354, 6.144], [5.541, 11.704, 1.311], [13.07, 11.01, 5.998], [12.616, 6.734, 4.684], [3.883, 11.216, 9.504], [10.433, 8.835, 1.489], [0.664, 8.159, 4.308], [2.877, 9.424, 12.227], [9.593, 6.646, 0.697], [13.414, 9.197, 12.357], [11.497, 10.155, 13.512], [3.475, 7.154, 1.384], [4.571, 5.701, 3.933], [6.186, 9.407, 1.775], [0.226, 0.75, 7.372], [5.478, 12.334, 10.981], [12.072, 7.728, 6.85], [2.806, 13.291, 8.744], [13.103, 7.025, 9.862], [6.475, 7.422, 7.053], [2.214, 13.888, 11.114], [1.766, 4.963, 13.417], [0.263, 4.093, 3.635], [5.611, 4.49, 13.512], [6.658, 0.917, 13.3], [2.787, 6.928, 11.802], [13.172, 6.745, 12.308], [6.873, 13.102, 2.946], [0.389, 12.23, 11.22], [4.48, 7.901, 13.304], [10.898, 9.753, 5.864], [1.42, 3.367, 10.064], [0.23, 3.636, 1.083], [3.483, 11.774, 2.647]], "Ge": [[13.15, 0.679, 5.179], [10.284, 0.105, 7.25], [8.056, 13.831, 0.949], [11.294, 5.396, 9.417], [4.728, 4.276, 9.88], [5.681, 9.436, 4.215], [10.731, 6.909, 12.549], [7.497, 2.005, 8.201], [12.422, 13.644, 8.557], [11.603, 8.75, 3.73], [7.224, 9.925, 9.364], [0.915, 5.581, 9.011], [8.483, 10.337, 1.73], [13.706, 2.893, 8.384], [1.667, 0.852, 2.77]], "Se": [[0.032, 4.748, 6.93], [5.532, 10.693, 7.836], [9.293, 11.084, 9.041], [10.443, 5.97, 7.251], [5.671, 1.066, 7.004], [11.966, 3.826, 0.357], [5.542, 4.293, 5.553], [13.581, 9.812, 2.906], [3.859, 0.11, 2.413], [11.711, 3.078, 9.658], [8.439, 2.169, 12.292], [8.777, 11.815, 13.92], [4.356, 3.148, 11.965], [9.355, 2.271, 6.746], [6.403, 10.178, 11.576], [9.627, 4.297, 3.404], [8.182, 0.337, 9.736], [10.013, 9.124, 11.968], [0.59, 1.344, 0.692], [1.135, 6.836, 0.813], [8.63, 11.638, 3.696], [2.144, 2.734, 4.118], [4.468, 11.402, 4.822], [7.554, 9.11, 5.657], [12.428, 2.696, 4.126], [7.033, 4.112, 9.22], [2.736, 6.879, 8.176], [12.81, 11.296, 8.38], [6.488, 6.157, 2.554], [0.466, 13.214, 3.898], [7.907, 7.707, 8.987], [12.642, 13.89, 10.93], [0.462, 12.128, 13.64], [3.713, 12.634, 12.582], [9.821, 1.265, 1.523], [9.606, 5.426, 11.125], [4.1, 7.837, 4.977], [0.795, 9.376, 6.386], [11.095, 13.518, 5.091]]}}, "structure_relaxed_by_dft": {"cubic_cell_side_angstrom": 14.18, "positions_angstrom": {"As": [[11.385, 5.419, 1.754], [8.382, 13.107, 8.017], [6.037, 2.453, 0.969], [1.193, 9.753, 14.004], [4.386, 6.893, 10.01], [8.669, 3.151, 0.798], [8.575, 6.404, 4.083], [3.848, 4.836, 1.239], [3.26, 3.131, 8.489], [4.566, 1.104, 9.267], [7.761, 5.479, 6.299], [5.484, 11.597, 1.24], [13.153, 11.096, 5.958], [12.889, 6.804, 4.458], [4.02, 11.394, 9.551], [10.471, 8.953, 1.5], [0.758, 8.363, 4.183], [2.946, 9.424, 12.221], [9.658, 6.785, 0.66], [13.492, 9.212, 12.552], [11.618, 10.255, 13.76], [3.516, 7.344, 1.371], [4.663, 5.73, 4.096], [6.307, 9.382, 1.793], [0.236, 0.806, 7.464], [5.605, 12.491, 11.048], [12.361, 7.683, 6.724], [2.923, 13.484, 8.824], [13.283, 7.109, 9.996], [6.618, 7.592, 7.13], [2.223, 13.988, 11.167], [1.763, 4.763, 14.064], [0.758, 4.085, 3.794], [5.631, 4.422, 13.712], [6.699, 0.97, 13.311], [2.772, 6.954, 11.889], [13.284, 6.749, 12.461], [6.696, 13.153, 2.859], [0.466, 12.235, 11.22], [4.503, 7.872, 13.35], [11.073, 9.668, 5.86], [1.442, 3.436, 10.185], [0.106, 3.766, 1.411], [3.396, 11.621, 2.599]], "Ge": [[13.344, 0.761, 5.268], [10.416, 0.182, 7.379], [7.958, 13.946, 0.911], [11.472, 5.521, 9.477], [4.732, 4.386, 10.021], [5.78, 9.524, 4.246], [10.825, 6.992, 12.655], [7.605, 2.119, 8.397], [12.582, 13.785, 8.593], [11.785, 8.83, 3.644], [7.356, 10.106, 9.41], [0.932, 5.641, 9.124], [8.539, 10.484, 1.759], [13.866, 2.946, 8.506], [1.73, 0.792, 2.831]], "Se": [[0.065, 4.799, 7.039], [5.698, 10.919, 7.865], [9.421, 11.304, 9.143], [10.692, 6.019, 7.247], [5.783, 1.155, 7.188], [11.161, 3.895, 14.171], [5.688, 4.403, 5.761], [13.72, 9.97, 2.816], [3.695, 13.947, 2.027], [11.877, 3.19, 9.804], [8.57, 2.365, 12.69], [8.756, 11.919, 14.053], [4.257, 3.285, 12.108], [9.451, 2.363, 6.903], [6.458, 10.268, 11.602], [9.897, 4.482, 3.529], [8.316, 0.461, 9.927], [10.143, 9.261, 12.174], [0.458, 1.475, 0.962], [1.18, 6.906, 0.924], [8.547, 11.846, 3.698], [2.477, 2.526, 4.25], [4.455, 11.464, 4.77], [7.672, 9.258, 5.69], [12.855, 2.887, 4.339], [7.083, 4.204, 9.428], [2.755, 6.918, 8.258], [12.97, 11.43, 8.343], [6.592, 6.098, 2.696], [0.488, 13.368, 4.024], [8.113, 7.904, 9.01], [12.824, 13.873, 10.98], [0.533, 12.106, 13.631], [3.814, 12.827, 12.629], [9.624, 1.176, 1.815], [9.701, 5.644, 11.088], [4.2, 7.933, 5.038], [0.83, 9.552, 6.286], [11.241, 13.799, 5.196]]}}, "run_times": ["melt and quench on a learned NEP in LAMMPS, and an anneal on PET-MAD-S 1.6, 6 runs (98 to 102 atoms): 1,048 to 1,536 s each on 4 vCPUs (AMD EPYC).", "r²SCAN+rVV10 relaxation in VASP, 6 runs (98 to 102 atoms): 406 to 5,325 s each on 16 vCPUs (AMD EPYC, Intel Xeon).", "r²SCAN response to a field in VASP, 4 runs (98 to 102 atoms): 1,101 to 2,363 s each on 16 vCPUs (AMD EPYC, Intel Xeon).", "r²SCAN+rVV10 force constants in VASP, 4 runs (98 to 102 atoms): 453 to 877 s each on 16 vCPUs (AMD EPYC).", "r²SCAN+rVV10 elastic constants in VASP, 6 runs (98 to 102 atoms): 845 to 1,215 s each on 16 vCPUs (AMD EPYC, Intel Xeon).", "HSE06 levels in VASP, 4 runs (98 to 102 atoms): 141 to 277 s each on 16 vCPUs (AMD EPYC, Intel Xeon).", "r²SCAN optical spectrum in VASP, 4 runs (98 to 102 atoms): 342 to 620 s each on 16 vCPUs (AMD EPYC, Intel Xeon)."]}